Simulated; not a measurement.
{"film": "amorphous Ga₂O₃", "defect": "one added O", "series": "Added O atoms in amorphous Ga₂O₃, from site to site", "method": "Plane-wave PAW DFT in our DFT code, at the one k-point (¼, ¼, ¼) and at the film's own fixed lattice. r²SCAN found the structures, with the middle of a smooth cutoff at 330 eV in the searches and then at 540 eV. HSE06, DD-PBE0 and HISS are single points at those structures, at 510 eV. DD-PBE0 has 1/ε∞ = 0.307 of exact exchange, by the film's calculated ε∞, and HISS is a double range-separated hybrid. An even number of electrons was relaxed without spin, and then tested for a lower magnetic state in r²SCAN, but in the hybrids only at a peroxide's saddles with a narrow gap. \"HSE06, relaxed\" is no single point, but has each structure converged again in HSE06. At each charge DFT relaxed starting structures about the site. Where a first round of those gave a form of the wanted sort, with an even number of electrons, a learned potential proposed more. The lowest form of that sort was taken, which needn't be the lowest in the cell. Where hops were searched, it then settled, step by step, into any lower minimum that it reaches with its charge kept, either over less than 0.2 eV or, if that minimum is no hop away, by a way no higher than its lowest hop. The film wasn't annealed about it. At −2 the added O is an oxide ion like the rest, and is taken to be the one that is left over when all O are matched to the perfect film's sites by the least movement. At 0 two O are bonded, as a peroxide. The first starts lay within about 3.5 Å of the chosen O, and were followed wherever they relaxed to. The charge −1, which has one hole within 4.2 Å of the added O, was searched from their forms. A single hole counts as trapped if two atoms have at least 0.45 of its spin in r²SCAN, by Hirshfeld's moments. r²SCAN tends to spread a hole, and to distort the film too little about it. It may find none where a hybrid would, and the hybrids' single points may bind one too weakly. That, or a missed form, would make the correlation energy U too low. So a hole was also relaxed in HSE06 directly, with the metals pushed back from one O near the defect, and the spin set there. It began from r²SCAN's lowest minimum, or from the form with no hole, and r²SCAN's starts may include its result. In \"HSE06, relaxed\", levels and comparisons between sites take the lower of the two forms, unless that hole went over 4.2 Å away. Where it's over 0.1 eV the lower, those comparisons leave out the other methods' values that involve this charge, as a film's means always do. They leave out those values in every method where HSE06's hole didn't stay at the defect, and r²SCAN's lies over 0.2 eV above one that spread or went elsewhere. A formation energy has the Fermi level at the same method's conduction edge, counts O from ½O₂ at rest, and has Kumagai and Oba's correction for a charge's images. A level (q/q′) is the Fermi level at which those charges' lowest forms tie. Unless they say otherwise, levels are counted from the same method's conduction edge in the perfect cell, with its atoms at rest, so a positive one is in the band. The valence edge is that cell's highest filled level, and a level under it means that the holes would rather be in the band. Two charges' forms may lie at different places, and what is calculated from both then includes the energy of that move. The edges are from a 2×2×2 mesh through Γ. Electrons that spread over more than a quarter of the atoms are the band's, and give no value. Atoms' charges and spins, lengths and harmonic wavenumbers are r²SCAN's, the last with all but the defect's own atoms held. A free energy adds the ideal gases, those atoms' modes and an O₂'s spin states, less the chosen O's three modes for each O of the film that those atoms include or replace, and no other change in the film's vibrations or edges. To see whether the glass itself had relaxed, each of r²SCAN's forms was undone and relaxed, which can miss a gain. A form one hop away wasn't, and may include one. It's the end of a hop that was recorded, and others may end lower. In, Ga and Zn count as bonded to O, F or N within 2.65, 2.35 and 2.5 Å, and to Cl within 0.35 more. Two anions are bonded within 2.1 Å, or 2.3 with Cl. A metal's count of O leaves out an added O₂. Its bond to O is broken or made if it passes that length by 0.15 Å on both sides. Coordinates are in Å from the middle of the defect's anions, or from the O that has most of a lone hole, as are a form's distances to the chosen site and to other forms. The film's change leaves out any atom that is added or taken out, with its bonds.", "film's_making": "The film is modelled by 8 cubic, periodic and stoichiometric cells of 180 atoms, with no surface and no hydrogen of their own. A learned potential cooled each from a melt, at 10 K/ps from 1,900 to 700 K, at no pressure. r²SCAN relaxed the cells to zero pressure, though a cube keeps a shear stress of about 1 GPa, and aged them: it put a vacancy (neutral, and +2) or a proton at each O, or a hydride beside each metal atom, relaxed, undid that and relaxed again, and kept any form that was over 0.04 eV lower with no O–O or metal–metal bond. A wider search can still find lower ones. A sputtered or ALD film isn't made so, and its structure may differ.", "known_errors": "At 30 sites of ten such defects in three compositions, r²SCAN's search was repeated with up to twice the starts and other random shakes. Of their 55 forms, 51 kept their energy within 0.05 eV. The other four differed by 0.3 to 0.5 eV (20 to 35% of r²SCAN's mean gap), two each way, so a search can miss a lower form. In cells four times as large, relaxed again in r²SCAN at the lower cutoff and with no new search, 55 formation energies moved by 0.13 eV, and 39 levels by 0.12 (root mean squares; both about 9% of that gap). Those of charged added O, of two holes and of two trapped electrons moved by up to 0.5. At the same structures, 16 r²SCAN levels differed in VASP by 0.04 eV, and 47 formation energies by 0.08 (root mean squares; 3 and 6% of that gap). From each method's conduction edge, 27 two-electron levels of added O, and of N, F or Cl in an O's place, lay on average 0.60 eV higher in r²SCAN than in the RPA with G₀W₀'s edge, and 0.42 higher in HSE06 (20 and 14% of G₀W₀'s gap). DD-PBE0's and HISS's differed from the RPA's by 2 and 4% of it (root mean squares).", "lab_check": "No energy or level of this defect in an amorphous film was compared with a measurement, so those and their trends with composition are unchecked. We found no sound measured energy of a peroxide of In, Ga or Zn. In crystals, the enthalpies of making Li₂O₂, SrO₂ and BaO₂ from their metals' oxides and O₂ were compared with measured ones, at 298 K and with r²SCAN's harmonic modes. HSE06's were too high by 0.29 eV for each added O (a root mean square; 49% of their size), which misses our bar of 0.2 eV, DD-PBE0's by 49%, HISS's by 41% and r²SCAN's by 27%. HSE06's changes between metals were off by 17% of the measured changes, within our bar of 50%. HSE06's gap of amorphous InGaZnO₄ is 21% under measured ones, and DD-PBE0's and HISS's are 8 to 9% over.", "cell": {"atoms": "Ga72 O108", "side_Å": 12.96, "film's_density_g/cm³": 5.26}, "site": "cell 8, site 83, an O that was chosen at random, apart from its cell's others", "cell's_gap_eV": {"r²SCAN": 2.52, "HSE06": 3.67, "DD-PBE0": 4.97, "HISS": 4.71, "HSE06, relaxed": 3.71}, "calculated_static_permittivity_in_the_correction": 11.1, "charges": [{"charge": "0", "starting_structures": "42", "it_is": "a peroxide ion", "bonds": ["O–O at 1.464 Å"], "its_anions": [{"atom": "O", "its_metals_(and_how_many_O_each_has)": "Ga at 1.86 Å (4 O), Ga at 2.16 Å (5 O)", "Bader_charge_e": -0.71}, {"atom": "O", "its_metals_(and_how_many_O_each_has)": "Ga at 1.90 Å (5 O), Ga at 2.16 Å (5 O)", "Bader_charge_e": -0.71}], "from_the_chosen_site_Å": 2.63, "film's_change": {"furthest_move": "O by 0.55 Å", "move_over_0.5_Å": "1 O", "bonds_broken": "1 Ga–O", "bonds_made": "1 Ga–O"}, "atoms_within_3.5_Å_xyz": "O 0.67 -0.21 0.20; O -0.67 0.21 -0.20; Ga 1.65 1.01 -0.81; Ga -2.02 -0.11 1.10; Ga 0.72 -1.40 2.01; O -0.60 -0.20 2.52; Ga -1.68 -0.73 -1.87; O 0.67 0.98 -2.39; O -0.39 -2.07 -1.85; O -2.87 -0.94 -0.48; O 0.59 -2.98 0.93; O 1.60 2.76 -0.34; O 2.54 -0.98 1.90; O 3.29 0.07 -0.79; Ga -0.45 -3.36 -0.52; O 0.98 2.43 2.30", "its_own_atoms'_wavenumbers_cm⁻¹": [935, 608, 522, 329, 236, 198], "highest_filled_Kohn–Sham_level,_where_it's_over_the_valence_edge_and_lies_at_the_defect,_from_the_conduction_edge_eV": {"r²SCAN": -2.35, "HSE06, relaxed": -3.49}, "formation_energy_eV": {"r²SCAN": 0.68, "HSE06": 0.81, "DD-PBE0": 0.77, "HISS": 0.68, "HSE06, relaxed": 0.8}, "to_add_for_a_free_energy_eV": {"against": "0.2 bar of O₂"}}, {"charge": "−1", "starting_structures": "8", "its_anions": [{"atom": "O", "its_metals_(and_how_many_O_each_has)": "Ga at 1.90 Å (5 O), Ga at 2.07 Å (5 O), Ga at 2.09 Å (5 O)", "Bader_charge_e": -1.06, "spin": 0.45}], "atoms_with_at_least_0.1_of_the_hole's_spin": [{"atom": "O", "its_metals_(and_how_many_O_each_has)": "Ga at 1.82 Å (5 O), Ga at 1.96 Å (5 O)", "Bader_charge_e": -1.02, "spin": 0.47, "is_the_defect's_own_atom": false}, {"atom": "O", "its_metals_(and_how_many_O_each_has)": "Ga at 1.90 Å (5 O), Ga at 2.07 Å (5 O), Ga at 2.09 Å (5 O)", "Bader_charge_e": -1.06, "spin": 0.45, "from_the_first_Å": 2.18, "is_the_defect's_own_atom": true}], "from_the_chosen_site_Å": 2.22, "film's_change": {"furthest_move": "O by 1.03 Å", "move_over_0.5_Å": "1 O", "bonds_broken": "1 Ga–O", "bonds_made": "1 Ga–O"}, "atoms_within_3.5_Å_xyz": "O 0.00 0.00 0.00; Ga -1.20 -0.58 1.35; Ga 2.01 0.36 -0.32; Ga -0.87 -1.16 -1.51; O 1.72 -1.23 0.51; O -2.05 -1.49 -0.14; O 1.38 0.44 -2.09; O -1.25 0.37 -2.48; O 0.18 -0.72 2.79; O -2.35 0.86 1.49; Ga 0.04 1.77 -2.35; O 0.32 -2.61 -1.51; O 2.24 2.16 0.03; Ga 1.49 -1.97 2.31; O -0.45 3.20 1.09; O -1.14 2.95 -1.44", "formation_energy_eV": {"r²SCAN": 0.11, "HSE06": 0.21, "DD-PBE0": -0.34, "HISS": -0.21, "HSE06, relaxed": 0.2}, "of_which_the_images'_correction_in_r²SCAN_eV": 0.13, "the_hole_as_it_relaxed_in_HSE06_directly,_with_that_method's_lengths_and_spins": {"its_anions": [{"atom": "O", "its_metals_(and_how_many_O_each_has)": "Ga at 1.90 Å (5 O), Ga at 2.07 Å (5 O), Ga at 2.09 Å (5 O)", "spin": 0.45}], "atoms_with_at_least_0.1_of_the_hole's_spin": [{"atom": "O", "its_metals_(and_how_many_O_each_has)": "Ga at 1.82 Å (5 O), Ga at 1.96 Å (5 O)", "spin": 0.49, "is_the_defect's_own_atom": false}, {"atom": "O", "its_metals_(and_how_many_O_each_has)": "Ga at 1.90 Å (5 O), Ga at 2.07 Å (5 O), Ga at 2.09 Å (5 O)", "spin": 0.45, "from_the_first_Å": 2.14, "is_the_defect's_own_atom": true}], "from_the_chosen_site_Å": 2.22, "from_the_other_charges'_forms_Å": {"0": 1.0, "−2": 0.2}, "film's_change": {"furthest_move": "O by 1.00 Å", "move_over_0.5_Å": "1 O", "bonds_broken": "1 Ga–O", "bonds_made": "1 Ga–O"}, "formation_energy_eV": {"HSE06, relaxed": 0.2}}}, {"charge": "−2", "starting_structures": "39", "it_is": "an oxide ion", "its_anions": [{"atom": "O", "its_metals_(and_how_many_O_each_has)": "Ga at 1.86 Å (5 O), Ga at 1.88 Å (4 O), Ga at 2.01 Å (5 O)", "Bader_charge_e": -1.33}], "from_the_chosen_site_Å": 2.16, "film's_change": {"furthest_move": "O by 1.35 Å", "move_over_0.5_Å": "2 O", "bonds_broken": "2 Ga–O", "bonds_made": "2 Ga–O"}, "atoms_within_3.5_Å_xyz": "O 0.00 0.00 0.00; Ga -1.08 -0.64 1.37; Ga 1.86 0.23 -0.19; Ga -0.75 -1.19 -1.44; O -1.99 -1.56 -0.11; O 1.51 0.36 -2.04; O 2.18 -1.40 0.53; O -1.10 0.29 -2.51; Ga 0.19 1.69 -2.31; O -2.25 0.77 1.63; O 0.37 -0.77 2.77; O 0.45 -2.66 -1.42; O 2.29 2.04 0.10; O -0.97 2.89 -1.40; O -0.32 3.13 1.17", "its_own_atoms'_wavenumbers_cm⁻¹": [703, 463, 324], "highest_filled_Kohn–Sham_level,_where_it's_over_the_valence_edge_and_lies_at_the_defect,_from_the_conduction_edge_eV": {"r²SCAN": -1.68, "HSE06": -2.8, "DD-PBE0": -4.08, "HISS": -3.79, "HSE06, relaxed": -2.83}, "formation_energy_eV": {"r²SCAN": -1.39, "HSE06": -1.71, "DD-PBE0": -2.84, "HISS": -2.7, "HSE06, relaxed": -1.75}, "of_which_the_images'_correction_in_r²SCAN_eV": 0.53, "to_add_for_a_free_energy_eV": {"against": "0.2 bar of O₂", "100 °C": 0.4}}], "between_the_charges'_forms_in_r²SCAN_Å": {"0 and −1": 1.0, "0 and −2": 1.2, "−1 and −2": 0.2}, "levels_from_the_conduction_edge_eV": {"(0/−2)": {"r²SCAN": -1.03, "HSE06": -1.26, "DD-PBE0": -1.8, "HISS": -1.69, "HSE06, relaxed": -1.28}, "(0/−1)": {"r²SCAN": -0.57, "HSE06": -0.59, "DD-PBE0": -1.1, "HISS": -0.89, "HSE06, relaxed": -0.61}, "(−1/−2)": {"r²SCAN": -1.5, "HSE06": -1.92, "DD-PBE0": -2.5, "HISS": -2.49, "HSE06, relaxed": -1.95}}, "those_levels_over_the_valence_edge_eV": {"(0/−2)": {"r²SCAN": 1.48, "HSE06": 2.42, "DD-PBE0": 3.17, "HISS": 3.03, "HSE06, relaxed": 2.43}, "(0/−1)": {"r²SCAN": 1.95, "HSE06": 3.08, "DD-PBE0": 3.87, "HISS": 3.83, "HSE06, relaxed": 3.1}, "(−1/−2)": {"r²SCAN": 1.02, "HSE06": 1.75, "DD-PBE0": 2.47, "HISS": 2.23, "HSE06, relaxed": 1.76}}, "correlation_energy_U,_the_second_electron's_level_less_the_first's_eV": {"r²SCAN": -0.93, "HSE06": -1.33, "DD-PBE0": -1.4, "HISS": -1.6, "HSE06, relaxed": -1.34}, "stablest_of_these_charges_at_the_conduction_edge,_before_any_hop": {"r²SCAN": "−2", "HSE06": "−2", "DD-PBE0": "−2", "HISS": "−2", "HSE06, relaxed": "−2"}, "those_methods_agree_on_it": true, "note_on_the_runs": "A run of rough relaxations has up to four, with the time of all and the steps of the longest.", "run_times": ["rough r²SCAN relaxations of a search, in our DFT code, 33 runs (180 to 181 atoms): 196 to 2,331 s each on 4 vCPUs (AMD EPYC, Intel Xeon).", "relaxations with a learned potential, and not DFT, 2 runs (181 atoms): 4 s each on one shared H100.", "r²SCAN relaxation and single point, in our DFT code, 4 runs (180 to 181 atoms): 205 to 543 s each on 8 vCPUs (AMD EPYC, Intel Xeon).", "single points in HSE06, DD-PBE0, HISS, with the search for lower states, in our DFT code, 3 runs (181 atoms): 50 to 116 s each on one H100.", "HSE06 relaxation and single point, in our DFT code, 4 runs (181 atoms): 23 to 50 s each on one H100.", "r²SCAN force constants by finite differences, in our DFT code, 3 runs (180 to 181 atoms): 282 to 692 s each on 8 vCPUs (AMD EPYC, Intel Xeon).", "the molecule O₂ in each method, in our DFT code (2 atoms): 46 s on one H200.", "rough r²SCAN relaxations of a search, in our DFT code (180 atoms): 46 s on 8 vCPUs (AMD EPYC).", "single points in HSE06, DD-PBE0, HISS, with the search for lower states, in our DFT code (180 atoms): 50 s on one H200.", "HSE06 relaxation and single point, in our DFT code (180 atoms): 30 s on one H200.", "single points in r²SCAN, HSE06, DD-PBE0, HISS, with the search for lower states, in our DFT code (180 atoms): 123 s on one H200.", "single points in HSE06, with the search for lower states, in our DFT code (180 atoms): 40 s on one H200."]}